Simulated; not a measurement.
{"title": "Selective deposition: a molecule's loss from a full layer of Si(nPr)(OMe)₃ [trimethoxy(propyl)silane] on bare C54-TiSi₂(001), by heat", "notation": "A star marks what is bound to the surface. Where an atom or a bond is called the face's, it may be the layer's.", "scope": "Only a few sorts of loss were searched, and “the by-product” is whatever leaves the layer. The molecule's going back as it came isn't among them. What a scission leaves on the metal wasn't followed further. No other isomer of what leaves was searched.", "series": [{"series": "Selective deposition: a molecule's loss from a layer of Si(nPr)(OMe)₃ [trimethoxy(propyl)silane] on each surface, by heat", "what_changes": "the surface"}, {"series": "Selective deposition: a molecule's loss from a layer of each inhibitor on bare C54-TiSi₂(001), by heat", "what_changes": "the inhibitor"}], "method": {"slab": "The slab was cut from the bulk crystal, with 4 atomic layers. The lowest 2 are held at the bulk's places. It carries a layer of SiC₅H₁₃O₂ and CH₃O from Si(nPr)(OMe)₃, held by Si–Si and O–Ti bonds (Si(nPr)(OMe)₃ → SiC₅H₁₃O₂* + CH₃O*), with 2 in the cell, or 1.3 per nm². Learned potentials proposed that packing, and it's full by our own criterion. For each sort of loss up to three molecules were tried, from the half that the potential finds better held (or the nearest pairs, for a disulfide), and the easiest is given. A weaker one may go sooner, and the last ones later. For this record DFT relaxed all but the 48 held atoms of the slab's 148 (Ti₃₂Si₆₆C₁₂H₃₂O₆), in a periodic cell of 12.55 by 12.62 Å at 98° (1.57 nm²) that is 27.5 Å high.", "dft": "Plane-wave PAW DFT, with a cutoff of 540 eV (around which the plane waves fade out), a 2×2 mesh of k-points shifted from Γ by 0.5 and 0.5 of a step, Gaussian smearing of 0.2 eV and a dipole correction. Structures were converged on r²SCAN+rVV10's own forces, to 0.03 eV/Å unless a doubt says otherwise, by our optimiser, in which a learned potential only chooses the next point. Each energy is then a single point with a search for lower electronic states, magnetic ones included. The values in optB88-vdW, rev-vdW-DF2 and RPBE are such single points on r²SCAN+rVV10's structures, and not those methods' own minima or saddles. RPBE has no dispersion term, so can put a state that dispersion binds, as it does a large adsorbed molecule, far too high.", "search_for_reactions": "The sorts of reaction were chosen by rule, from the molecule's groups and the face's sites. Each was searched with the potential PET-MAD (PET-MAD-S 1.6, learned from r²SCAN without spin), with D3(BJ) added, from many conformers at a few sites of each kind, by climbing from half-made bonds and by driving them. DFT followed the likeliest paths of the likeliest sorts, going by their tops and by how firmly their products are held. A product is its own path's, and a lower one may lie at another site. A saddle has a negative curvature in DFT, and was followed down on both sides. No barrier was searched for between the layer and a path's own start. A lower path, or another reaction altogether, may exist.", "warnings": "The optimiser's points go through the program's interface for dynamics, which can warn of a trajectory's energy whenever the search jumps to an unrelated structure. A real change of electronic state at a given structure shows against its single point, and is then listed as a doubt.", "states": "All of these are r²SCAN+rVV10's, unless a key names another method. An atom's number is its place in the cell, and a bonded neighbour is any atom within about 1.3 times the sum of the covalent radii, which at a saddle can be a mere contact. Energies count from the surface before the step, with any arriving gas far away. An imaginary wavenumber is from DFT's curvature along a direction that the optimiser's model gave, so its size is a lower limit. Bader's charges are left out where their basins were doubtful, and on a slab with covalent bonds between like atoms, where their signs can mislead. Löwdin's are on another scale, and are too positive by the electrons that their orbitals miss, as their mean shows. The dipole is the whole cell's, and is positive where its positive end is on top. Lists of vibrations hold the other atoms still, and so can give a smaller imaginary one. Positions are those of the molecule and the atoms that hold it, with the vacuum along +z."}, "known_errors": ["This method's transition states missed our check against measurements: r²SCAN+rVV10 put 18 of 19, mostly of small molecules on silicon and metals, lower against the gas than experiments do, and was off by 0.38 eV on average (76% of their mean size, or 3.7 decades in a rate at 250 °C), and rev-vdW-DF2 by 0.30 eV (59%). A second check judged r²SCAN+rVV10's mean errors by pass marks that we fixed beforehand. Its measurements are mostly of small molecules, and its desorptions mostly of weakly bound ones, near 200 K. The 55 free-energy barriers to desorption from metals were 22% off, mostly too high, which passes, but is no better than guessing one value for all (rev-vdW-DF2 was 30% off, mostly too low, and misses). Without Au and Ag r²SCAN+rVV10's error is 32%, which would miss. The 31 on bare oxides and graphite were 18% off, which passes (rev-vdW-DF2 was 29% off, and misses). The 20 prefactors of desorption were 1.5 decades off, mostly too high, which only just passes, but is no better than guessing one value for all. The 16 free-energy barriers to a first reaction on metals were 26% off, mostly too low, which misses (rev-vdW-DF2 was 26% off, mostly too low, and misses). The 14 free-energy barriers to a layer's decomposition on metals were 51% off, mostly too high, which misses, and is no better than guessing one value for all (rev-vdW-DF2 was 50% off, and misses). The worst was four times too high, in a perfect layer that left its fragments no free site, and 3 more layers gave no value. The 10 chances that a precursor reacts at a collision were 4.2 decades off, too high in 8, which misses, and is no better than guessing one value for all (rev-vdW-DF2 was 4.0 decades off, too high in 8, and misses). About half of those references are our estimates from the dose that saturates a face, whereas the calculation is for its best site. The 12 chances that H₂ or CH₄ reacts at a collision with a metal were 1.6 decades off, too high in 12, which passes (rev-vdW-DF2 was 1.0 decades off, too high in 10, and passes). The 43 full layers' densities were 27% off, which misses. On metals the outcome was right for 42 of 43 molecules that react on heating, and 18 of 27 that leave whole, which misses. Another 5 of its slowest cases hadn't ended. No rate was checked for a precursor of Mo, Ru or Hf, on a native oxide, or for any precursor on a layer.", "Outside the rates, energies are electronic ones, extrapolated to no smearing, with no zero-point, thermal or entropy terms and no spin–orbit coupling. They hold for this slab and coverage, and the slab's size wasn't varied for this case.", "The layer is one small, perfect patch, and its neighbours' rearranging adds noise to every energy. A molecule beside a gap, a step or an earlier loss may go much sooner. One that has made further bonds to the face or to its neighbours, which this layer leaves out, may go much later.", "These are calculated steps on ideal slabs, and no forecast of whether or where a film grows, even where the methods agree. A rule that we built on such steps called 22 of 50 published cases of selective deposition rightly (44%), where always saying “no selectivity” gets 25.", "The TiSi₂(001) slab isn't in its lowest form. The values here count from the slab as it was prepared, unless they say otherwise. We didn't test whether a state has taken a lower form."], "doubts": ["Some of these results are doubtful; see the notes after them."], "reactions": [{"sort": "Si–C scission", "equation": "C₅H₁₃O₂Si* → C₃H₇* + C₂H₆O₂Si*", "reacting_bonds": {"where_the_path's_search_began": "with the C brought to a Ti atom bonded to one O, eight Si and two Ti, for the first molecule that was tried", "bonds_to_break": ["Si97–C100"], "pairs_that_the_search_drew_together": ["C100–Ti78"]}, "outcome": "One saddle was found on the path.", "doubts": ["Some of these results are doubtful; see the notes after them."], "values": [{"quantity": "energy of the highest saddle, from the surface before it", "eV": {"r²SCAN+rVV10": 1.88, "optB88-vdW": 1.88, "rev-vdW-DF2": 1.76, "RPBE": 1.73}, "agreement": "The slab's 3 methods with dispersion agree on the sign, and span 0.12 eV, or 6% of r²SCAN+rVV10's value. RPBE, without dispersion, has the same sign as r²SCAN+rVV10."}, {"quantity": "reaction energy with all the products on the surface, from the surface before it", "eV": {"r²SCAN+rVV10": 0.93, "optB88-vdW": 0.87, "rev-vdW-DF2": 0.97, "RPBE": 0.65}, "agreement": "The slab's 3 methods with dispersion agree on the sign, and span 0.10 eV, or 11% of r²SCAN+rVV10's value. RPBE, without dispersion, has the same sign as r²SCAN+rVV10."}], "states": [{"state": "the path's start", "is": "a minimum", "energy_eV": 0.26, "lengths_Å": {"Si97–C100": 1.89, "C100–Ti78": 5.37}, "other_bonds_since_the_reactants": "Ti78–O109 parted"}, {"state": "the saddle", "is": "a saddle", "energy_eV": 1.88, "lengths_Å": {"Si97–C100": 2.36, "C100–Ti78": 4.02}, "imaginary_wavenumber_per_cm": 253, "bonded_neighbours_Å": {"Ti78": "9 Si at 2.56 to 2.96", "Si97": "O109 1.66, O114 1.75, C100 2.36, Si86 2.38, Si89 2.54, Ti78 2.69", "C100": "H106 1.10, H107 1.10, C99 1.51, Si97 2.36, Si86 2.39"}, "loewdin_charges_e": {"Ti78": 0.57, "Si97": 0.91, "C100": -0.49, "mean of all atoms": 0.06}, "work_function_eV": 3.01, "dipole_e_Å": 0.74, "other_bonds_since_the_reactants": "Ti80–C99, Si86–C100 and Si89–Si97 formed, and Ti78–O109 parted"}, {"state": "the path's end", "is": "a minimum", "energy_eV": 0.93, "lengths_Å": {"Si97–C100": 3.34, "C100–Ti78": 4.57}, "bonded_neighbours_Å": {"Ti78": "8 Si at 2.53 to 2.97", "Si97": "O109 1.67, O114 1.73, Si89 2.28, Si86 2.37", "C100": "H106 1.10, H107 1.10, C99 1.53, Si86 1.92"}, "loewdin_charges_e": {"Ti78": 0.61, "Si97": 0.92, "C100": -0.51, "mean of all atoms": 0.06}, "work_function_eV": 3.02, "dipole_e_Å": 0.74, "other_bonds_since_the_reactants": "Ti54–Si90, Si64–Si90, Si86–C100 and Si89–Si97 formed, and Ti54–Si86, Si64–Si86, Ti73–Si86, Ti74–Si90, Ti78–O109 and Si81–Si90 parted"}], "vibrations_at_its_top": {"method": "r²SCAN+rVV10, harmonic, with imaginary wavenumbers written as negative", "moving_atoms": "CH2Si2", "zero_point_energy_less_the_reactants_eV": -0.05, "wavenumbers_per_cm": [3054, 2976, 1406, 1181, 1081, 742, 657, 567, 424, 396, 346, 259, 241, 233, -200]}, "positions_Å": {"the saddle": "Ti78 8.67 0.86 12.42; Si86 11.17 -0.13 12.67; Si89 10.16 3.07 12.36; Si97 10.50 1.47 14.30; C99 12.29 -1.81 14.95; C100 11.38 -0.60 15.01; H106 10.37 -0.91 15.30; H107 11.78 0.09 15.76; O109 9.94 1.76 15.83; O114 12.09 2.19 14.47", "the path's end": "Ti78 8.44 0.77 12.42; Si86 10.67 -0.61 13.80; Si89 10.19 2.88 12.39; Si97 10.89 1.71 14.22; C99 11.96 -2.54 15.52; C100 11.00 -1.35 15.55; H106 10.05 -1.64 16.01; H107 11.42 -0.56 16.18; O109 10.28 2.08 15.73; O114 12.54 2.09 14.57"}, "notes_on_the_results": {"doubts": ["By the path's end, Si64–Si86 and Si81–Si90 parted too. The energies include that."]}}], "rates": {"about": "Rates are by transition-state theory, from each named method's energies on r²SCAN+rVV10's structures, with a value for each temperature. The spread is the range of the methods' logarithms. rev-vdW-DF2 and optB88-vdW are close kin, so their agreement shows little. Gases are ideal, with their translation, rigid rotation, symmetry number and spin. Calculated vibrations are r²SCAN+rVV10's harmonic ones, of the whole molecule and of the surface's light atoms that it engages. A small imaginary one counts as real, and any under 50 cm⁻¹ is raised to that. Estimated vibrations come from a rule of ours, which turns a gas's rigid motions into soft vibrations and is fitted to calculated ones, so their prefactors are only typical ones. On 919 calculated states, most of them outside that fit, it misses the free energy's thermal part by 12% on average (about 13-fold in a rate at 280 °C), and by far more with bulky ligands, so it's shifted to match a like calculated state where there is one. “At once” marks a constant over kT/h, about 10¹³ s⁻¹, where this theory fails and no spread is given. A reaction's rate is how fast an unreacted site is converted for good, if that were its only reaction. A product can fall back until its by-product leaves, or until a further step uses it up, which is assumed to take a second. Only the time that a site spends unreacted is counted, so a rate can exceed that step's. Tunnelling, other conformers and a weakly bound molecule's free gliding are left out, so the spread isn't the whole error. These are single steps on an ideal face, and not rates of growth.", "celsius": [150, 250, 350, 450], "reactions": [{"equation": "C₅H₁₃O₂Si* → C₃H₇* + C₂H₆O₂Si*", "note": "By r²SCAN+rVV10 at 150 °C its product mostly falls back, so its rate rests on the assumed further step, and would be higher if that is quicker, as when its parts move apart on the metal or one of them desorbs.", "vibrations": "calculated and estimated", "over_its_transition_state": {"log10_prefactor_per_second_at_250_C": 13.2, "arrhenius_activation_energy_eV_at_250_C": {"r²SCAN+rVV10": 1.86, "rev-vdW-DF2": 1.74, "optB88-vdW": 1.86}, "log10_rate_constant_per_second": {"r²SCAN+rVV10": [-8.9, -4.7, -1.8, 0.3], "rev-vdW-DF2": [-7.5, -3.6, -0.9, 1.1], "optB88-vdW": [-8.9, -4.7, -1.8, 0.3], "spread": [1.4, 1.1, 0.9, 0.8]}}, "log10_reverse_rate_constant_per_second": {"r²SCAN+rVV10": [1.7, 3.9, 5.5, 6.6], "rev-vdW-DF2": [3.5, 5.4, 6.7, 7.7], "optB88-vdW": [0.9, 3.3, 4.9, 6.1], "spread": [2.6, 2.1, 1.8, 1.6]}, "log10_rate_of_first_reaching_its_product_per_site_per_second": {"r²SCAN+rVV10": [-8.9, -4.7, -1.8, 0.3], "rev-vdW-DF2": [-7.5, -3.6, -0.9, 1.1], "optB88-vdW": [-8.9, -4.7, -1.8, 0.3], "spread": [1.4, 1.1, 0.9, 0.8]}, "log10_rate_per_site_per_second": {"r²SCAN+rVV10": [-10.6, -8.6, -7.3, -6.3], "rev-vdW-DF2": [-11.0, -9.0, -7.6, -6.6], "optB88-vdW": [-9.8, -8.0, -6.7, -5.8], "spread": [1.2, 1.0, 0.9, 0.8]}}]}, "notes_on_the_results": {"doubts": ["This four-layer slab takes a slight (2×1) distortion, which is calculated and not a measured one.", "In C₅H₁₃O₂Si* → C₃H₇* + C₂H₆O₂Si* nothing was followed to the gas. Its products lie where the path ended, which may be far above their lowest places. So the molecule may decompose nearly as fast as it crosses that top.", "Its molecules also rest on the face by a fully bonded N, O or S. Scissions at that atom weren't searched, so the layer may go far sooner than this."]}, "run_times": ["r²SCAN+rVV10 relaxation, with the learned potential PET-MAD choosing the steps, 2 runs (148 atoms): 154 to 267 s each on 16 vCPUs (Intel Xeon).", "r²SCAN+rVV10 single point, with a search for lower electronic states, 5 runs (148 atoms): 803 to 2,564 s each on 16 vCPUs (AMD EPYC, Intel Xeon).", "search for the step's paths with the learned potential PET-MAD and D3(BJ) (148 atoms): 2,186 s on 32 vCPUs (Intel Xeon).", "r²SCAN+rVV10 search for saddles and their ends in the DFT code, with the learned potential PET-MAD choosing the steps (148 atoms): 5,801 s on 16 vCPUs (Intel Xeon).", "rev-vdW-DF2 single point, with a search for lower electronic states (148 atoms): 939 s on 16 vCPUs (Intel Xeon).", "optB88-vdW single point, with a search for lower electronic states (148 atoms): 555 s on 16 vCPUs (Intel Xeon).", "RPBE single point, with a search for lower electronic states (148 atoms): 334 s on 16 vCPUs (AMD EPYC).", "rev-vdW-DF2 single points on 2 structures in the DFT code, with a search for lower electronic states (148 atoms): 1,154 s on 16 vCPUs (Intel Xeon).", "optB88-vdW single points on 2 structures in the DFT code, with a search for lower electronic states (148 atoms): 1,011 s on 16 vCPUs (Intel Xeon).", "RPBE single points on 2 structures in the DFT code, with a search for lower electronic states (148 atoms): 884 s on 16 vCPUs (Intel Xeon).", "r²SCAN+rVV10 force constants by finite differences in the DFT code, 2 runs (148 atoms): 1,863 to 2,714 s each on 16 vCPUs (Intel Xeon)."]}